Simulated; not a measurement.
{"formula": "La2TiO5", "space_group": "Pnma", "property": "core-level shift in X-ray photoemission", "of": {"line": "Ti 2p", "reference": "titanium, in space group 194"}, "method": {"name": "r²SCAN without spin–orbit coupling, with a core electron taken out of one atom in a supercell of 96 atoms, and the valence electrons relaxed (ΔSCF). Our own script subtracts the reference crystal's result", "program": "VASP 6.6.1, with our DFT code and pydefect 0.10.1 for a charged supercell's images", "known_error": "In our tests on 16 lines of oxides with a gap, 11 shifts were 0.4 to 1.5 eV above the measured ones, by 1.1 on average, and the others, which were Ti's and those of the narrow-gap Bi₂O₂Se, were up to 0.8 below them."}, "notes": ["The hole leaves the supercell charged. The screening part includes a correction of +0.42 eV for its periodic images, with the electrons' permittivity of 4.1 to 4.4 that our DFT code gives in r²SCAN.", "Counted from the valence band's top, as the known error's measurements of such crystals are too, a shift tells as much of that top as of the atom's charge. Counted from the Fermi level, as most spectra are, the line would lie higher by up to that top's real distance from the conduction band. The top is r²SCAN's, whose error differs between kinds of state, so a small shift between two crystals with unlike tops may be the functional's.", "A positive shift is a higher binding energy than the reference's. The initial-state part is from the level's depth in the ground state, and the screening part is positive where the hole is screened less well than in the reference. Satellites, vibrations and surfaces are left out.", "The level's depth is from the crystal's own cell, and the screening part from two runs of the supercell with the same settings, with the hole and without. There the hole's atom is a species of its own, and the others may have softer PAW files.", "The reference was calculated at its measured structure.", "The remaining notes are on the crystal's structure and ground state.", "In a wide-gap oxide of Ti, V, Nb, Ta, Mo or W, the gap in r²SCAN is typically 0 to 15% below the measured edge of absorption, by our tests."], "structure": {"cell": {"a": 11.038, "b": 3.929, "c": 11.431}, "sites": [["La", "4c", 0.096, 0.25, 0.2157], ["La", "4c", 0.1364, 0.25, 0.5608], ["Ti", "4c", 0.1935, 0.25, 0.8722], ["O", "4c", 0.0385, 0.25, 0.8299], ["O", "4c", 0.2264, 0.25, 0.0337], ["O", "4c", 0.2618, 0.25, 0.3758], ["O", "4c", 0.2811, 0.25, 0.7298], ["O", "4c", 0.4915, 0.25, 0.102]], "relaxed_in": "r²SCAN", "starting_structure": "a measured one from the Crystallography Open Database"}, "values": {"binding_energy_from_the_valence_band_top_eV": 455.01, "binding_energy_shift_eV": 1.21, "initial_state_part_eV": -0.87, "screening_part_eV": 2.08, "counted_from": "the valence band's top", "reference_counted_from": "the Fermi level"}, "ground_state": {"method": "r²SCAN", "program": "our DFT code", "energy_above_hull_meV_per_atom": 0, "magnetic_order": "none"}, "run_times": {"this_property": ["Our DFT code, r²SCAN DFPT permittivity and Born charges with their ground state (32 atoms, 20 k-points, further k-points of its own for the field's response): 28 s on 16 vCPUs (AMD EPYC).", "pydefect, image-charge correction: 2 s on 4 vCPUs (Intel Xeon).", "Its runs, timed or not, include those on its reference."]}}